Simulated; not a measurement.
{"formula": "In4Se3", "space_group": "Pnnm", "property": "relaxed structure and ground state", "method": {"name": "optB88-vdW", "program": "VASP 6.6.1", "in_general": "The crystal is relaxed with density functional theory in VASP, a plane-wave PAW code, using optB88-vdW, a nonlocal van der Waals functional, with spin. DFT starts from a learned potential's guess (PET-MAD or PET-OMat) where that lies near the starting structure, and from the starting structure too where the guess goes far. A few collinear magnetic orders are tried wherever a moment survives, and the relaxation keeps the starting symmetry unless such an order lowers it. All this is at 0 K, for perfectly ordered crystals, without zero-point energy, spin–orbit coupling or a Hubbard U. VASP gives the energies, forces and stresses, and our own optimiser moves the atoms and the cell, with the stress corrected for the finite cutoff."}, "structure": {"cell": {"a": 12.505, "b": 15.501, "c": 4.166}, "sites": [["In", "4g", 0.0222, 0.1846, 0], ["In", "4g", 0.1056, 0.4245, 0], ["In", "4g", 0.1448, 0.0328, 0], ["In", "4g", 0.1638, 0.7109, 0], ["Se", "4g", 0.3462, 0.4237, 0], ["Se", "4g", 0.3504, 0.0961, 0], ["Se", "4g", 0.365, 0.7707, 0]], "relaxed_in": "optB88-vdW", "starting_structure": "a calculated one from the Materials Project", "before_relaxation": {"space_group": "Pnnm", "cell": {"a": 12.485, "b": 15.579, "c": 4.115}, "sites": [["In", "4g", 0.0263, 0.188, 0], ["In", "4g", 0.1069, 0.4247, 0], ["In", "4g", 0.1439, 0.0361, 0], ["In", "4g", 0.1603, 0.7108, 0], ["Se", "4g", 0.343, 0.4293, 0], ["Se", "4g", 0.3472, 0.0988, 0], ["Se", "4g", 0.3599, 0.7705, 0]]}}, "values": {"volume_Å3_per_atom": 28.84, "density_g_per_cm3": 5.73, "formation_energy_eV_per_atom": -0.456, "band_gap_eV": 0.11, "least_direct_gap_eV": 0.11, "magnetic_order": "none"}, "notes_on_the_results": {"notes": ["Relaxed In₄Se₃: space group Pnnm, 28 atoms in the primitive cell, 28.84 Å³ per atom, 5.73 g/cm³", "Neighbours: In1 has 2 In at 2.81 and 2.83 Å and 4 Se (2 at 2.85 and 2 at 3.46 Å) [InSe₄, flat, with angles of 74, 94, 96 and 169°]. In2 has 5 Se (1 at 3.01, 2 at 3.19 and 2 at 3.42 Å) and 1 In at 3.53 Å [2 more Se at 3.83 Å]. In3 and In4 have 3 Se at 2.68 to 2.75 Å and 1 In at 2.81 to 2.83 Å [InSe₃, with angles of 99, 101, 102 and 107°]. Se1 has 5 In (2 at 2.69, 1 at 3.01 and 2 at 3.46 Å, the nearest two 102° apart). Se2 has 5 In (2 at 2.74, 1 at 2.75 and 2 at 3.42 Å). Se3 has 5 In (1 at 2.68, 2 at 2.85 and 2 at 3.19 Å).", "Formation energy: −0.456 eV per atom, from tetragonal In (space group I4/mmm) and trigonal Se (space group P3_121).", "Magnetism: no moments survive from a start with parallel spins.", "Band gap (optB88-vdW): 0.11 eV, direct, at a point near k = (0, 0.06, 0). Here k is in the reciprocal axes of the conventional cell."]}, "run_times": {"this_calculation": ["VASP, optB88-vdW single point (28 atoms, 6 k-points, spin-polarised, light settings): 3.3 min on 32 vCPUs (AMD EPYC).", "The learned potential PET-OMat, finite-difference Hessian to precondition DFT's relaxation, 2 runs (28 atoms): 10 to 11 s each on 4 vCPUs (AMD EPYC).", "VASP, optB88-vdW relaxation, 2 runs (28 atoms): 13 min (24 k-points, 3 steps) and 20 min (12 k-points, 5 steps) on 32 vCPUs (AMD EPYC).", "VASP, optB88-vdW single point with band energies (28 atoms, 24 k-points, bands at 146 k-points): 93 min on 32 vCPUs (Intel Xeon).", "Together these used 69 vCPU-hours."]}}